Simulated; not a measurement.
{"formula": "C13H11N3O7", "space_group": "P2_1", "property": "effective masses", "method": {"name": "r²SCAN+rVV10 without spin–orbit coupling or phonons, as the bare bands' conductivity masses, averaged over each edge's carriers at 300 K", "program": "The DFT code and BoltzTraP2 26.3.1"}, "notes": ["A carrier's mass is the harmonic mean over directions.", "The distance to the next band is the least at one k-point, among the states within 0.1 eV of the edge.", "A density-of-states mass gives the effective density of states at 300 K, and can lie under the conductivity mass where a band isn't parabolic.", "Values are capped at 50 mₑ. A heavier mass is only rough, and the interpolation's noise can make it far too light.", "Coordinates of k are in the reciprocal axes of the conventional cell."], "caution": "The crystal's structure or ground state is in some doubt; see the notes after the results.", "values": {"electron_mass_mₑ": 12, "electron_masses_by_direction_mₑ": {"along b": 4.9, "along a": 20, "normal to the ab plane": "over 50"}, "electron_density_of_states_mass_mₑ": 8.0, "effective_density_of_conduction_states_at_300_K_per_cm3": 5.7e+20, "conduction_bottom_at": "zone-boundary point k = (0.5, 0, −0.5)", "distance_to_the_next_conduction_band_eV": 0.06, "hole_mass_mₑ": 14, "hole_masses_by_direction_mₑ": {"along a": 9.6, "along b": 9.8, "normal to the ab plane": "over 50"}, "hole_density_of_states_mass_mₑ": 8.2, "effective_density_of_valence_states_at_300_K_per_cm3": 5.9e+20, "valence_top_at": "zone-boundary point k = (0.5, 0, −0.5)", "distance_to_the_next_valence_band_eV": 0.05}, "structure": {"cell": {"a": 9.118, "b": 5.951, "c": 11.93, "beta": 95.25}, "sites": [["C", "2a", 0.0645, 0.0374, 0.3832], ["C", "2a", 0.0753, 0.8406, 0.3218], ["C", "2a", 0.1574, 0.0709, 0.4807], ["C", "2a", 0.1748, 0.6735, 0.3587], ["C", "2a", 0.1992, 1, 0.9611], ["C", "2a", 0.2246, 0.1218, 0.8657], ["C", "2a", 0.2515, 0.0661, 0.0686], ["C", "2a", 0.2601, 0.9074, 0.5151], ["C", "2a", 0.2687, 0.706, 0.456], ["C", "2a", 0.302, 0.323, 0.8777], ["C", "2a", 0.3275, 0.2676, 0.0773], ["C", "2a", 0.3245, 0.4685, 0.7774], ["C", "2a", 0.3525, 0.3979, 0.9848], ["H", "2a", -0.0142, 0.1661, 0.3546], ["H", "2a", 0.0058, 0.817, 0.2441], ["H", "2a", 0.1521, 0.2249, 0.5285], ["H", "2a", 0.1803, 0.5159, 0.3139], ["H", "2a", 0.1812, 0.0613, 0.784], ["H", "2a", 0.2304, 0.9699, 0.1423], ["H", "2a", 0.3508, 0.105, 0.6458], ["H", "2a", 0.357, 0.4974, 0.5698], ["H", "2a", 0.3603, 0.8283, 0.6769], ["H", "2a", 0.4087, 0.5574, 0.9959], ["H", "2a", 0.4726, 0.9438, 0.5876], ["O", "2a", 0.0392, 0.7621, 0.8577], ["O", "2a", 0.1038, 0.6763, 0.0316], ["O", "2a", 0.316, 0.3747, 0.6817], ["O", "2a", 0.3467, 0.6728, 0.7954], ["O", "2a", 0.3587, 0.2299, 0.27], ["O", "2a", 0.3714, 0.5486, 0.4912], ["O", "2a", 0.4282, 0.5416, 0.1973], ["N", "2a", 0.1076, 0.7983, 0.9489], ["N", "2a", 0.3754, 0.3519, 0.1897], ["N", "2a", 0.3665, 0.9462, 0.6116]], "relaxed_in": "r²SCAN+rVV10", "starting_structure": "a measured one from the Crystallography Open Database"}, "ground_state": {"method": "r²SCAN+rVV10", "program": "dft", "energy_above_hull_meV_per_atom": 389, "magnetic_order": "none"}, "notes_on_the_results": {"notes": ["Electrons, whose edge lies at the zone-boundary point k = (0.5, 0, −0.5): 4.88 mₑ along b, 20.5 along a and 6200 normal to the ab plane, with a harmonic mean of 11.8. Their density-of-states mass, with all bands and valleys, is 7.99 mₑ. At the edge's own wavevector, the next band lies 0.21 eV higher. Among the states within 0.1 eV of the edge, that vertical distance falls to about 0.06 eV.", "Holes, whose edge lies at the zone-boundary point k = (0.5, 0, −0.5): 9.58 mₑ along a, 9.76 along b and 500 normal to the ab plane, with a harmonic mean of 14.4. Their density-of-states mass, with all bands and valleys, is 8.20 mₑ. At the edge's own wavevector, the next band lies 0.27 eV lower. Among the states within 0.1 eV of the edge, that vertical distance falls to about 0.05 eV.", "The remaining notes are on the crystal's structure and ground state.", "Its volume ends 7% smaller than in the measured structure from which it began. The calculation leaves out thermal and zero-point expansion.", "In our tests on crystals of molecules, so narrow a gap in r²SCAN+rVV10 was typically 25 to 40% narrower than HSE06's, which may itself be too narrow."], "on_the_method": {"known_error": "We have no test on crystals of molecules or on bands as narrow as its electrons' and holes', whose masses depend strongly on the functional, and whose real carriers often hop as small polarons."}}, "run_times": {"this_property": ["r²SCAN+rVV10 single point with band energies, 6 runs (68 atoms, 18 k-points): from 20 s (bands at 5 k-points) to 5.3 min (bands at 320 k-points) on 16 vCPUs (Intel Xeon), summing to 13 min.", "BoltzTraP2, band interpolation and Boltzmann transport (68 atoms, 6 bands, 139 irreducible k-points): 4 s on 4 vCPUs (AMD EPYC).", "Together these used 3.4 vCPU-hours."]}}